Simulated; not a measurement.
{"material": "amorphous B₇₆Si₁₉H₅ at 1.987 g/cm³", "family": "covalent amorphous films", "design": {"base": "B", "second": "H", "second_percent": 5, "third": "Si", "third_percent": 19, "fourth": null, "fourth_percent": 0, "packing": 84}, "nominal_atomic_percent": {"B": 76.0, "H": 5.0, "Si": 19.0}, "method": "One cell of this glass, which learned potentials quenched from the melt and DFT then relaxed. One cell's values scatter about the glass's. Springs hindered gas molecules from forming while it was hot, and where there is Si they also hinder any O from bonding to C or H. The density is an input. So fast a quench leaves far more dangling bonds than a real film has, and the composition may really crystallise or unmix. VASP then calculated the cells in r²SCAN+rVV10 at one k-point, without spin. A cell counts as relaxed if no force is over 0.15 eV/Å. A learned potential proposes how the ions follow a strain or a field, and directions in which it slides are pinned. That can leave one cell's modulus a fifth too high. The moduli are Voigt's averages, an upper bound. Neighbours are counted within 0.4 Å of the sum of their covalent radii but not across four-membered rings, and their means are over the atoms other than hydrogen. The mean bond length averages each kind of bond's median, and leaves out bonds to hydrogen. The formation energy is from the elements' crystals and molecules, whose runs had their own cutoff and k-meshes, with no correction. The electrons' responses are plain r²SCAN's. The spectrum is of independent electrons on a finer mesh, with the empty bands raised by HSE06's shift. The index is at 633 nm, from ε∞ in a finite field, with that spectrum's dispersion. A defect's absorption can pull a cell's index below √ε∞.", "check_against_measurements": {"summary": "Against measurements on deposited films, at their measured densities, this method's mean error, and its root-mean-square error in a change, were: Young's modulus 15% high and 31% (9 cases, and 4 with no value); index 31% high and 76% (10 cases, and 7 with no value); dielectric constant κ 4% low and 23% (13 cases, and 1 with no value). Over amorphous materials of all sorts, they were 1% high and 2% for 50 bond lengths, and 1% high and 13% for 53 coordination numbers. The index did no better than predicting no change. No formation energy or thermal conductivity was compared.", "properties": {"Young's modulus": {"bar": "missed, with an error in a change of 31%, against a bar of 22% and 143% for predicting no change", "least_change_taken_as_resolved": "37%"}, "dielectric constant κ": {"bar": "missed, with an error in a change of 23%, against a bar of 15% and 40% for predicting no change", "least_change_taken_as_resolved": "27%"}, "mean bond length": {"bar": "missed, with an error in a change of 2.7% among films, against a bar of 2% and 22% for predicting no change", "least_change_taken_as_resolved": "4%"}, "mean coordination number": {"bar": "missed, with an error in a change of 13% (15% among films), against a bar of 10% and 69% for predicting no change", "least_change_taken_as_resolved": "17%"}}, "failed": {"refractive index": "an error in a change of 76%, against a bar of 3.5% and 18% for predicting no change"}}, "atoms_in_the_cell": {"B": 78, "H": 6, "Si": 19}, "density_g_per_cm3": 1.987, "youngs_modulus_gpa": 157.349, "mean_coordination": 5.567, "mean_bond_length_angstrom": 1.891, "formation_energy_ev_per_atom": 0.268, "pressure_gpa": -5.575, "bulk_modulus_gpa": 85.381, "shear_modulus_gpa": 65.955, "failures": [], "structure_from_the_learned_potential": {"cubic_cell_side_angstrom": 10.494, "positions_angstrom": {"B": [[7.039, 5.406, 4.397], [3.503, 0.802, 8.8], [7.383, 6.603, 7.601], [5.583, 1.853, 7.0], [4.435, 0.421, 7.398], [10.224, 7.077, 7.276], [8.535, 5.0, 5.372], [4.054, 1.728, 6.266], [6.469, 0.385, 7.314], [0.653, 5.808, 6.552], [3.203, 0.338, 5.696], [2.115, 6.639, 9.46], [2.706, 4.98, 1.935], [0.703, 1.817, 8.895], [1.586, 9.252, 9.871], [9.736, 7.414, 4.096], [5.412, 2.265, 5.293], [1.377, 3.275, 7.965], [8.098, 0.512, 7.995], [6.753, 1.281, 5.745], [9.435, 8.988, 0.652], [4.084, 1.385, 4.545], [9.59, 6.511, 5.591], [7.634, 4.769, 7.172], [6.714, 10.043, 5.783], [5.454, 9.022, 5.093], [2.335, 6.263, 5.953], [0.999, 8.268, 7.089], [9.18, 6.733, 2.522], [1.941, 8.071, 8.502], [0.624, 8.669, 3.843], [5.442, 9.367, 6.882], [10.242, 4.693, 5.583], [2.265, 3.549, 4.683], [3.656, 3.428, 2.102], [8.085, 5.5, 8.793], [0.028, 3.978, 2.715], [0.659, 8.972, 0.751], [1.087, 2.644, 3.457], [0.317, 9.864, 6.68], [8.641, 7.603, 6.783], [1.414, 0.492, 5.904], [1.109, 5.417, 2.913], [1.324, 9.046, 5.473], [8.213, 8.033, 3.17], [9.043, 3.736, 6.49], [8.517, 7.853, 1.406], [7.7, 6.366, 5.907], [3.147, 2.506, 3.602], [9.912, 5.65, 8.648], [8.706, 9.599, 2.299], [1.143, 9.68, 2.289], [9.291, 9.115, 4.044], [8.225, 8.174, 10.129], [0.749, 4.267, 4.269], [0.659, 9.488, 8.401], [10.243, 10.204, 3.182], [8.822, 7.13, 8.521], [0.409, 6.944, 2.899], [0.074, 4.303, 7.372], [2.331, 3.421, 0.906], [3.074, 8.102, 9.752], [3.844, 9.188, 5.955], [2.373, 2.141, 2.126], [1.003, 0.635, 7.634], [3.56, 4.255, 3.652], [9.011, 4.124, 8.205], [1.334, 7.988, 1.993], [0.79, 2.839, 1.612], [4.194, 10.12, 4.406], [2.583, 7.983, 6.25], [5.797, 0.474, 4.378], [10.285, 7.405, 1.217], [1.784, 0.383, 9.116], [3.527, 5.155, 5.123], [1.032, 4.566, 1.332], [10.208, 10.335, 1.412], [2.182, 5.249, 4.224]], "H": [[7.481, 5.298, 9.801], [3.688, 9.809, 3.26], [4.74, 3.222, 1.646], [7.123, 8.631, 9.921], [7.786, 10.343, 2.176], [6.333, 0.531, 3.321]], "Si": [[8.634, 4.906, 3.077], [4.292, 5.583, 6.994], [8.695, 1.819, 5.929], [2.588, 2.582, 9.485], [5.599, 7.48, 7.598], [8.725, 9.498, 6.021], [2.235, 5.165, 8.102], [9.15, 9.488, 8.92], [9.109, 2.114, 8.899], [2.264, 2.483, 6.377], [0.092, 1.228, 4.474], [10.233, 1.617, 0.423], [2.66, 6.816, 0.939], [6.639, 7.449, 4.255], [3.519, 9.968, 10.298], [5.86, 3.807, 7.242], [5.431, 4.268, 4.781], [2.777, 0.186, 1.954], [0.377, 5.93, 10.444]]}}, "structure_relaxed_by_dft": {"cubic_cell_side_angstrom": 10.494, "positions_angstrom": {"B": [[6.962, 5.456, 4.474], [3.492, 0.782, 8.75], [7.267, 6.65, 7.685], [5.582, 1.865, 6.986], [4.429, 0.412, 7.363], [10.175, 7.096, 7.254], [8.493, 4.978, 5.389], [4.025, 1.714, 6.245], [6.456, 0.398, 7.351], [0.566, 5.813, 6.554], [3.176, 0.314, 5.639], [2.194, 6.679, 9.36], [2.77, 5.005, 1.851], [0.668, 1.848, 8.82], [1.481, 9.34, 9.824], [9.741, 7.392, 4.096], [5.369, 2.237, 5.279], [1.381, 3.314, 7.969], [7.984, 0.465, 8.266], [6.743, 1.288, 5.76], [9.439, 8.97, 0.695], [4.076, 1.355, 4.509], [9.546, 6.523, 5.609], [7.589, 4.806, 7.224], [6.727, 10.033, 5.829], [5.463, 9.054, 5.124], [2.339, 6.255, 6.006], [0.939, 8.277, 7.061], [9.2, 6.712, 2.559], [2.004, 8.077, 8.438], [0.66, 8.681, 3.829], [5.427, 9.368, 6.928], [10.206, 4.65, 5.584], [2.291, 3.554, 4.698], [3.671, 3.452, 2.062], [8.072, 5.521, 8.822], [0.073, 3.98, 2.7], [0.687, 8.997, 0.746], [1.107, 2.646, 3.414], [0.298, 9.895, 6.657], [8.561, 7.614, 6.791], [1.39, 0.531, 5.871], [1.179, 5.447, 2.929], [1.324, 9.029, 5.462], [8.264, 7.997, 3.227], [9.03, 3.698, 6.506], [8.55, 7.794, 1.4], [7.648, 6.289, 5.985], [3.145, 2.508, 3.58], [9.887, 5.661, 8.631], [8.737, 9.589, 2.305], [1.168, 9.674, 2.272], [9.309, 9.129, 4.016], [8.161, 8.136, 10.218], [0.725, 4.224, 4.264], [0.656, 9.526, 8.365], [10.288, 10.196, 3.186], [8.764, 7.156, 8.519], [0.476, 6.974, 2.88], [0.052, 4.279, 7.341], [2.333, 3.433, 0.874], [3.623, 7.868, 9.449], [3.85, 9.206, 5.978], [2.395, 2.158, 2.089], [1.091, 0.658, 7.581], [3.535, 4.305, 3.601], [8.999, 4.131, 8.224], [1.401, 7.949, 1.901], [0.802, 2.887, 1.581], [4.193, 10.077, 4.378], [2.549, 7.98, 6.37], [5.808, 0.446, 4.407], [10.316, 7.402, 1.184], [1.796, 0.383, 9.069], [3.452, 4.977, 5.226], [1.073, 4.621, 1.309], [10.259, 10.331, 1.385], [2.064, 5.279, 4.407]], "H": [[7.532, 5.31, 9.866], [3.717, 9.692, 3.282], [4.767, 3.247, 1.629], [7.109, 8.686, 9.966], [7.816, 10.332, 2.181], [6.349, 0.495, 3.351]], "Si": [[8.755, 4.909, 3.217], [4.298, 5.637, 7.02], [8.678, 1.893, 5.741], [2.537, 2.565, 9.486], [5.383, 7.58, 7.969], [8.707, 9.455, 5.964], [2.147, 5.195, 8.028], [9.141, 9.415, 9.009], [9.042, 2.159, 8.985], [2.279, 2.501, 6.422], [0.123, 1.235, 4.421], [10.232, 1.641, 0.429], [2.842, 6.844, 0.825], [6.666, 7.475, 4.332], [3.492, 9.849, 10.147], [5.827, 3.825, 7.315], [5.387, 4.258, 4.752], [2.73, 0.208, 1.777], [0.467, 5.974, 10.374]]}}, "run_times": ["melt and quenches on learned NEPs in LAMMPS, and an anneal on PET-MAD-S 1.6, 6 runs (101 to 104 atoms): 5,198 to 5,326 s each on 4 vCPUs (AMD EPYC).", "r²SCAN+rVV10 relaxation in VASP, 6 runs (101 to 104 atoms): 459 to 1,409 s each on 16 vCPUs (AMD EPYC, Intel Xeon).", "r²SCAN response to a field in VASP, 3 runs (104 atoms): 425 to 1,667 s each on 16 vCPUs (AMD EPYC, Intel Xeon).", "a step, with no result, 2 runs: 2,999 to 5,536 s each on 16 vCPUs (AMD EPYC, Intel Xeon).", "r²SCAN+rVV10 force constants in VASP, 3 runs (104 atoms): 327 to 569 s each on 16 vCPUs (Intel Xeon).", "r²SCAN+rVV10 elastic constants in VASP, 6 runs (101 to 104 atoms): 642 to 1,523 s each on 16 vCPUs (AMD EPYC, Intel Xeon).", "HSE06 levels in VASP, 4 runs (101 to 104 atoms): 39 to 74 s each on 16 vCPUs (AMD EPYC, Intel Xeon).", "r²SCAN optical spectrum in VASP, 4 runs (101 to 104 atoms): 217 to 264 s each on 16 vCPUs (AMD EPYC, Intel Xeon).", "r²SCAN response to a field in VASP, with no result: 2,453 s on 16 vCPUs (Intel Xeon)."]}